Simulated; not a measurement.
{"formula": "BaIn2Te2S2", "space_group": "Cccm", "property": "refractive index and optical absorption", "method": {"name": "r²SCAN+rVV10 by independent particles, moved to HSE06's gap, without excitons, local fields, phonons or spin–orbit coupling", "program": "dft", "known_error": "In our tests on 54 crystals with direct gaps over 1.2 eV, it missed the refractive index measured below the gap by 3% on average, while Abbe numbers were about a quarter too high, and absorption near the edge was often only half the measured."}, "notes": ["If p, d or f levels of Te form a band edge, spin–orbit coupling mixes them, which can brighten a weak or forbidden transition, though not one that parity forbids, and can shrink the spread between polarisations.", "The onsets share the error of HSE06's gap. In our tests on 150 semiconductors to which it gave 1 to 4 eV, HSE06 missed the measured gap by 0.3 eV on average, and was up to about 1 eV too narrow in ionic ones.", "Coordinates of k are in the reciprocal axes of the conventional cell.", "The remaining notes are on the crystal's structure and ground state.", "The gap in r²SCAN+rVV10 is typically 20 to 30% too narrow, by our tests."], "caution": "Some of these results are doubtful; see the notes after them.", "values": {"refractive_index_at_long_wavelengths": 2.48, "electronic_permittivity": 6.17, "refractive_index_at_589_nm": 2.71, "refractive_index_at_589_nm_by_polarisation": {"along a": 2.87, "along b": 2.39, "along c": 2.84}, "birefringence_at_long_wavelengths": 0.355, "birefringence_at_589_nm": 0.475, "abbe_number": null, "onset_of_direct_absorption_at_1_per_μm_eV": 2.8, "onset_above_band_gap_eV": 0.3, "onset_of_direct_absorption_at_10_per_μm_eV": 3.0, "direct_absorption_at_589_nm_per_μm": 0, "efficiency_of_an_ideal_solar_cell_0.5_μm_thick_by_direct_absorption_percent": 6.3}, "structure": {"cell": {"a": 6.949, "b": 11.673, "c": 11.505}, "sites": [["Ba", "4a", 0, 0, 0.25], ["In", "8l", 0.015, 0.2716, 0], ["Te", "8k", 0.25, 0.25, 0.3182], ["S", "8l", 0.216, 0.0892, 0]], "relaxed_in": "r²SCAN+rVV10", "starting_structure": "a calculated one, made by putting other elements into a structure from the Materials Project or the Crystallography Open Database and relaxing it with the learned potential PET-OMat"}, "ground_state": {"method": "r²SCAN+rVV10", "program": "dft", "energy_above_hull_meV_per_atom": 46, "magnetic_order": "none"}, "notes_on_the_results": {"notes": ["Every transition is moved up by 0.53 eV, which makes the least direct gap 2.73 eV, as in HSE06. The band gap in HSE06 is 2.51 eV, and without phonons nothing is absorbed between the two.", "The transition across r²SCAN+rVV10's least direct gap, at the zone-boundary point k = (0, 1, 0), is forbidden or nearly so: its Kane energy 2|p|²/m is under 0.01 eV. The first transition at that point whose mean Kane energy is 1 eV or more lies 0.60 eV higher.", "Some polarisation reaches 1 per μm at 2.78 eV, and at 3.19 eV all of them do, a spread of 0.41 eV. By axis, it is first reached at 3.07 eV along a, 3.19 eV along b and 2.78 eV along c.", "Up to 10 eV, the mean ε₂, smoothed, has peaks of 8.8 at 4.3 eV and 9.7 at 6.3 eV.", "The mean index rises by 0.2393 from 656 to 486 nm, for an Abbe number of 7.1, which doesn't count, since the crystal absorbs at or near those wavelengths.", "Sunlight (AM1.5G) offers 6.1 mA/cm² above the band gap of 2.51 eV, of which a film 500 nm thick on a mirror, with no reflection at its front, absorbs 3.1. With only the radiative loss of a perfect absorber with that gap, a film's efficiency would be 6.3%.", "Spin–orbit coupling, which is left out, narrows the least direct gap by 0.07 eV, and may move the onsets by as much."]}, "run_times": {"this_property": ["HSE06 single point with band energies (14 atoms, 24 k-points, bands at 2 k-points): 97 s on 16 vCPUs (AMD EPYC).", "r²SCAN+rVV10 single point with independent-particle optics, 2 runs (14 atoms, 48 k-points): 26 s (1 k-point for the optics, 38 empty bands) and 6.0 min (91 empty bands) on 4 vCPUs (AMD EPYC).", "Together these used 52 vCPU-minutes."]}}